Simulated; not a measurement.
{"formula": "Sr3CrNb2O9", "space_group": "P-3m1", "property": "relaxed structure and formation energy", "method": {"name": "r²SCAN+U (U = 1 eV on Cr)", "program": "dft", "known_error": "On oxides and halides with a U in our tests, it missed measured formation enthalpies by 0.03 eV per atom and volumes by 1% on average. Its competing phases and elements may have used any of our builds. Put on one zero, their energies agreed within 0.13 meV per atom in nine of ten, but about one magnetic run in fifty ended in another state."}, "notes": ["A learned potential took the relaxation's first steps, and DFT finished it. No distortion of lower symmetry was looked for, except any that an order of spins or orbitals brings, so the crystal may be unstable against one.", "The hull is built from a list of measured and predicted phases of these elements, in the same method. Most of those were relaxed by a learned potential and then loosely by DFT, which in a few left the potential's cell as it was.", "The energies of the metals with a U, and of O₂, F₂ and Cl₂, each have a shift that is fitted to measured formation enthalpies.", "The states at the Fermi level are averaged over about 0.1 eV.", "A label such as Sr1 counts that element's sites, in the structure's order.", "The formation energy is relative to fcc Sr (ferromagnetic in r²SCAN, unlike the real metal; the moments lower that metal by about 8 meV per Sr atom), Cr's fitted energy, bcc Nb and O₂'s fitted energy.", "Our list of phases has no other structure of this formula, so none was compared.", "r²SCAN+U can choose the wrong magnetic order, or give one to a crystal that really has none."], "caution": "Some of these results are doubtful; see the notes after them.", "structure": {"cell": {"a": 5.621, "c": 6.894}, "sites": [["Sr", "1a", 0, 0, 0], ["Sr", "2d", "1/3", "2/3", 0.3392], ["Cr", "1b", 0, 0, 0.5], ["Nb", "2d", "1/3", "2/3", 0.8244], ["O", "3e", 0.5, 0, 0], ["O", "6i", 0.1654, 0.8346, 0.6653]], "relaxed_in": "r²SCAN+U (U = 1 eV on Cr)", "before_relaxation": {"source": "a calculated one from the Alexandria database", "space_group": "P-3m1", "cell": {"a": 5.702, "c": 6.993}, "sites": [["Sr", "1a", 0, 0, 0], ["Sr", "2d", "1/3", "2/3", 0.3398], ["Cr", "1b", 0, 0, 0.5], ["Nb", "2d", "1/3", "2/3", 0.825], ["O", "3e", 0.5, 0, 0], ["O", "6i", 0.1654, 0.8346, 0.6653]]}}, "values": {"formation_energy_eV_per_atom": -3.144, "energy_above_hull_meV_per_atom": 14, "band_gap_eV": 0.0, "states_at_fermi_level_per_eV_per_atom": 0.14, "unenhanced_sommerfeld_coefficient_mJ_per_K2_per_mol_of_atoms": 0.34, "density_g_per_cm3": 5.68, "volume_Å3_per_atom": 12.57, "magnetic_order": "ferromagnetic", "kind_of_order_is_decided_in_this_method": true, "net_moment_μB_per_formula_unit": 2.0, "dimensions_of_bonding": 3, "is_polar": false, "nearest_neighbours_Å": {"Cr–O": 1.97, "Nb–O": 1.97, "Sr–O": 2.78}, "neighbours": {"Sr1": "12 O at 2.81 Å [SrO₁₂ cuboctahedron]", "Sr2": "12 O (3 at 2.78, 6 at 2.81 and 3 at 2.85 Å) [SrO₁₂ cuboctahedron]", "Cr": "6 O at 1.97 Å [CrO₆ octahedron]", "Nb": "6 O (3 at 1.97 and 3 at 2.02 Å) [NbO₆ octahedron]", "O1": "2 Nb at 2.02 Å (180° apart) and 4 Sr (2 at 2.81 and 2 at 2.85 Å)", "O2": "1 Nb at 1.97 Å, 1 Cr at 1.97 Å (Nb–O–Cr 179°) and 4 Sr (1 at 2.78 and 3 at 2.81 Å)"}, "shortest_distances_of_other_pairs_Å": {"Sr–Nb": 3.34, "Sr–Cr": 3.43, "Sr–Sr": 3.93, "Cr–Nb": 3.94}, "lowest_mixture_of_other_formulas": [{"formula": "Sr5Nb4O15", "space_group": "P-3c1", "share_of_atoms": 0.533, "formation_energy_eV_per_atom": -3.308, "structure_is_from": "the Materials Project"}, {"formula": "Sr2CrNbO6", "space_group": "Fm-3m", "share_of_atoms": 0.444, "formation_energy_eV_per_atom": -3.135, "structure_is_from": "the Materials Project"}, {"formula": "Cr", "share_of_atoms": 0.022}], "energy_above_that_mixture_meV_per_atom": 14}, "notes_on_the_results": {"notes": ["Through its 12 O, Sr1 shares faces with 6 Sr, 2 Cr and 6 Nb, and corners with 12 Sr. Through its 12 O, Sr2 shares faces with 6 Sr, 3 Cr and 5 Nb, and corners with 12 Sr. Through its 6 O, Cr shares faces with 8 Sr, and corners with 6 Nb. Through its 6 O, Nb shares faces with 8 Sr, and corners with 3 Cr and 3 Nb (Nb–O–Nb 180°).", "The lowest calculated mixture of competing phases rests on the fitted energy of Cr, with which that metal's compounds are usually off by 0.1 eV for each of its atoms, and seldom by over 0.3. Alloys and other metal-rich compounds of Cr are left out in r²SCAN+U, and one of them might lower the mixture.", "The Cr ions lie on a symmetry axis and, by a rough count from the net moment, may have their d level partly filled. Uniform strains that split it led to no clearly lower state, but no run started from a Jahn–Teller distortion that alternates from ion to ion. So r²SCAN+U could have missed a gap that needs such a distortion, or an order of the orbitals or charges.", "Occupations of the d shells' natural orbitals, out of 1 for each spin, with U = 1 eV on Cr: Cr, majority 0.97 × 3, 0.29 × 2 and minority 0.23 × 2, 0.14 × 3.", "The electrons with a U may settle in several states, and this is the lowest that a search found in this cell.", "Its Fermi level lies about 0.8 eV above a gap of about 1.5 eV, with 1 electron between them for every 15 atoms.", "The crystal comes out as a metal with its U, which suits insulators: a U favours moments, and an order of charges or orbitals that would open a gap can be missed."]}, "run_times": {"relaxation_and_ground_state": ["The learned potential PET-OMat, first guess at the structure, which DFT may not use (15 atoms): 6 s on 4 vCPUs (AMD EPYC).", "r²SCAN+U single point, 9 runs (15 atoms): from 10 s (4×4×4 k-mesh, spin-polarised) to 19 s (150 k-points, spin-polarised, light settings) on 4 vCPUs (AMD EPYC), summing to 2.0 min.", "r²SCAN+U single point, 10 runs (spin-polarised): from 7 s (15 atoms, 100 k-points, light settings) to 72 s (60 atoms, 150 k-points) on 16 vCPUs (AMD EPYC), summing to 3.3 min.", "r²SCAN+U search for the lowest filling of the orbitals, 2 runs (15 atoms, 18 k-points, spin-polarised, light settings): 7 to 11 s each on 4 vCPUs (AMD EPYC).", "r²SCAN+U relaxation, 3 runs (spin-polarised): from 21 s (15 atoms, 288 k-points, 6 steps) to 79 s (60 atoms, 98 k-points, 6 steps) on 16 vCPUs (AMD EPYC), summing to 2.2 min.", "r²SCAN+U single point with band energies, 2 runs (15 atoms, 600 k-points, spin-polarised): 17 s (bands at 14 k-points) and 22 s (bands at 131 k-points) on 16 vCPUs (AMD EPYC).", "Together these used 1.8 vCPU-hours."]}}